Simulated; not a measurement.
{"formula": "TlMnPuCl6", "space_group": "P-31c", "property": "Bader charges", "method": {"name": "r²SCAN+U (U = 1.7 eV on Mn and 1 eV on Pu), with Bader's analysis of the density", "program": "our DFT code", "known_error": "In our tests on over 100 crystals, our DFT code's and VASP's mean charges of an element differed by 0.01 e in the median, and by about 0.3 e at most, in perchlorates, where our DFT code's match a calculation with all the electrons."}, "notes": ["A Bader charge is not an oxidation state: in a salt it's usually smaller, and in an alloy it also counts how the atoms share the space.", "Our own script averages the atoms' charges, and gives any maximum of the density on a bond between two like atoms of a non-metal or metalloid to those atoms.", "The values leave out spin–orbit coupling.", "The remaining notes are on the crystal's structure and ground state.", "In our tests on five chlorides and bromides, the gap in r²SCAN with a U was up to 1.5 eV too narrow.", "With spin–orbit coupling a gap in r²SCAN+U is usually too narrow, so it needn't be nearer the real one than the gap without.", "r²SCAN+U can choose the wrong magnetic order, or give one to a crystal that really has none."], "caution": "The crystal's structure or ground state is in some doubt; see the notes after the results.", "structure": {"cell": {"a": 6.918, "c": 13.703}, "sites": [["Tl", "2b", 0, 0, 0], ["Mn", "2c", "1/3", "2/3", 0.25], ["Pu", "2d", "2/3", "1/3", 0.25], ["Cl", "12i", 0.0198, 0.3795, 0.1417]], "relaxed_in": "r²SCAN+U (U = 1.7 eV on Mn and 1 eV on Pu)", "starting_structure": "a calculated one from the Alexandria database"}, "values": {"mean_charges_e": {"Tl": 0.81, "Mn": 1.47, "Pu": 2.07, "Cl": -0.72}, "mean_basin_volumes_Å3": {"Tl": 34.3, "Mn": 11.5, "Pu": 20.7, "Cl": 34.1}}, "ground_state": {"method": "r²SCAN+U", "program": "our DFT code", "energy_above_hull_meV_per_atom": 33, "magnetic_order": "antiferromagnetic"}, "notes_on_the_results": {"notes": ["The basins leave out 4% of the cell, where the density is under 0.001 electrons per bohr³.", "The remaining notes are on the crystal's structure and ground state.", "The ground state's moments on plutonium are the spins alone, without the orbital moments that spin–orbit coupling brings. The real moments on plutonium, and their order, may be quite different, or they may vanish.", "An order of the f orbitals strains the crystal by up to 0.2% and shifts atoms by up to 0.02 Å, which is averaged out in the structure that is given."]}, "run_times": {"this_property": ["Our DFT code, r²SCAN+U single point with Bader charges (18 atoms, 75 k-points, spin-polarised): 86 s on 16 vCPUs (AMD EPYC)."]}}